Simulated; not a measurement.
{"formula": "Y3MnC3", "space_group": "Cmcm", "property": "altermagnetism and spin splitting", "method": {"name": "r²SCAN", "program": "dft", "known_error": "Its classing of a given order agreed with a second analysis for all 137 antiferromagnets in our tests, so it is as sure as the calculated order and structure."}, "notes": ["The remaining notes are on the crystal's structure and ground state.", "r²SCAN can give a metal moments that are too large, or that the real one lacks, and can choose the wrong order."], "structure": {"cell": {"a": 8.469, "b": 10.344, "c": 5.102}, "sites": [["Y", "4c", 0, 0.1077, 0.25], ["Y", "8g", 0.2104, 0.3802, 0.25], ["Mn", "4c", 0, 0.6969, 0.25], ["C", "4c", 0, 0.8743, 0.25], ["C", "8g", 0.1945, 0.6272, 0.25]], "relaxed_in": "r²SCAN", "starting_structure": "a calculated one from the Alexandria database"}, "values": {"is_altermagnet": false, "largest_spin_moment_within_a_sphere_μB": 0.88}, "ground_state": {"method": "r²SCAN", "program": "dft", "energy_above_hull_meV_per_atom": 22, "magnetic_order": "antiferromagnetic"}, "notes_on_the_results": {"notes": ["In the calculated order, spins are parallel out to 4.81 Å, and opposed in half of the Mn–Mn pairs at 5.06 Å and in none at 5.10 Å. The real crystal's pattern can be another.", "It isn't an altermagnet, since a translation takes one spin's atoms to the other's, which makes the two spins' bands the same at every k-point. None of the orders that were searched is one."]}}